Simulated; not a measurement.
{"formula": "Fe2TiSi", "space_group": "Fm-3m", "property": "point defect", "of": {"defect": "As on Si's site"}, "method": {"name": "HSE06 supercell at one k-point, with the atoms held where r²SCAN left them after a search in PBEsol, and corrected for its size", "program": "VASP 6.6.1, with our DFT code for the band gap and the permittivities, and pydefect 0.10.1 for the correction", "known_error": "Twenty donors' levels were 0.13 eV from measured ones on average, but the eight deeper than 0.1 eV were 0.3 off and the worst 1.2."}, "notes": ["Charges from +1 to −1 were calculated, in a supercell of 64 atoms whose images lie 9.8 Å apart. There, at one mean-value k-point, away from Γ, VASP relaxed eight defect structures with PBEsol, and then, with r²SCAN, the best at each charge that the defect held. A relaxation stops, often at its first step in the second functional, once it is predicted to gain under 4 meV more in the first or 8 meV in the second, and that gain is counted. One that runs out of steps may have up to 50 meV left. The size correction (after Kumagai and Oba) uses a static permittivity of 49.", "Only the nearest neighbours are listed, so longer bonds may be left out.", "HSE06 may make the gap of a non-magnetic compound of Fe far too wide, as it does pyrite's by over 1 eV, so levels may lie nearer one edge or both than is given.", "The remaining notes are on the crystal's structure and ground state.", "In an intermetallic compound, boride, carbide or silicide of a transition metal, the gap in r²SCAN can be too wide as well as too narrow."], "caution": "Some of these results are doubtful; see the notes after them.", "values": {"host_band_gap_eV": 1.93}, "structure": {"cell": {"a": 5.644}, "sites": [["Fe", "8c", 0.25, 0.25, 0.25], ["Ti", "4a", 0, 0, 0], ["Si", "4b", 0.5, 0.5, 0.5]], "relaxed_in": "r²SCAN", "starting_structure": "a calculated one from the Materials Cloud three-dimensional crystals database, as copied in the data set Massive Atomic Diversity"}, "ground_state": {"method": "r²SCAN", "program": "our DFT code", "energy_above_hull_meV_per_atom": 0, "magnetic_order": "none"}, "notes_on_the_results": {"notes": ["VASP then ran HSE06 on two of the defect's structures and on the perfect cell, with the atoms held. Those are the states that were stable in r²SCAN or might become so, and the hybrid hasn't tested any other charge. The valence-band top is the perfect cell's highest level, moved by r²SCAN's step from its k-point to the true top, and the gap of 1.9 eV is HSE06's by our DFT code.", "A carrier that is widely spread in r²SCAN isn't shown to be localised in the hybrid. In so small a cell its exchange with itself and the size correction then make its level too deep, so that isn't settled.", "As the Fermi level rises through the gap, the defect's charge seems to go from +1 to 0. (+1/0) isn't settled, and came out 0.57 eV above the valence-band top and 1.36 eV below the conduction-band bottom. No negative state was found to be stable in the gap.", "Counting from the valence-band top, the study from r²SCAN's energies, in the same gap, has (+1/0) shallow, under 0.01 eV from the conduction-band bottom by a hydrogen-like model.", "At a charge of +1, it has 8 Fe at 2.46 Å and 6 Ti at 2.84 Å, where Si had 8 Fe at 2.44 Å and 6 Ti at 2.82 Å. At a charge of 0, with one unpaired electron, it has 8 Fe at 2.46 Å and 6 Ti at 2.84 Å, where Si had 8 Fe at 2.44 Å and 6 Ti at 2.82 Å.", "At a charge of 0 the host's own atoms have taken moments in the hybrid, which the runs without spin lack. That can make it far too stable, so these levels and energies can't be trusted. At a charge of −1 the extra electrons spread widely from each of the search's usual starting structures that settled in PBEsol, whose conduction band lies too low. So three distorted starting structures were relaxed again at a k-point where that band lies 0.17 eV higher. None gave a settled structure with those electrons localised in the gap. A DX centre isn't ruled out."]}, "run_times": {"this_property": ["Our DFT code, r²SCAN single point (4 atoms, 6×6×6 k-mesh): 4 s on 4 vCPUs (AMD EPYC).", "Our DFT code, HSE06 single point with band energies (4 atoms, 7×7×7 k-mesh, bands at 1 k-point): 14 s on 16 vCPUs (AMD EPYC).", "Our DFT code, r²SCAN single point with band energies (4 atoms, 432 k-points, bands at 4 k-points): 4 s on 4 vCPUs (AMD EPYC).", "Our DFT code, r²SCAN DFPT Γ-point phonons, permittivity and Born charges with their ground state (4 atoms, 8×8×8 k-mesh, further k-points of its own for the field's response): 17 s on 4 vCPUs (AMD EPYC).", "pydefect, finite-size charge corrections, 8 runs: 2 to 3 s each on 4 vCPUs (AMD EPYC), summing to 18 s.", "Its runs, timed or not, include those on the perfect crystal, and the semilocal search for the defect's structures."]}}